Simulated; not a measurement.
{"material": "amorphous Al₀.₅Hf₀.₅O₁.₅N₀.₁₇ on GaP", "family": "amorphous insulators on silicon, germanium and other cubic channels", "design": {"channel": "GaP", "host": "Hf", "guest": "Al", "share": 0.5, "nitrogen": 0.1}, "what": "one cell of amorphous Al₀.₅Hf₀.₅O₁.₅N₀.₁₇", "formula": "Al21Hf21N7O63", "method": "Quenched from the melt with the learned potential PET-MAD, which also gave the vibrations, and relaxed with its cell in r²SCAN (our DFT code). The gap with vibrations is from one snapshot, so its difference from the gap at rest is noisy. A gap is at Γ. It passes over one filled level for every 20 anions, and up to as many empty ones that are spread over fewer than ten atoms. The optical permittivity is from r²SCAN in VASP.", "check_against_measurements": {"summary": "This method failed its check, against internal photoemission from one group on 12 channels and photoemission from seven groups on silicon. Between channels, a change in the insulator's conduction edge over the channel's valence edge was 0.68 eV off (root mean square), where 0.5 was allowed and predicting no change gives 0.70. A change of insulator was 0.69 eV off for electrons, against 0.64, and 0.87 for holes, against 0.92. Without silica, both were about twice as far off as predicting no change. Against internal photoemission, the conduction edges of insulators other than silica lay 0.5 eV too low on silicon, on average, and 0.5 eV too high on germanium. Barriers for holes were 0.7 eV too high on average, and Al₂O₃'s and HfO₂'s on silicon 0.9 to 2.3 eV too high. Nine of the alloy channels weren't compared, SiGe among them. The channel's gap, which the barrier for electrons subtracts, is unchecked, as are the density, the permittivity and the bonds.", "properties": {}}, "caveats": ["By our own rule, a cell is partly crystallised if its cations' strongest Bragg peak is over half a perfect crystal's. Glassy ones have 0.15 to 0.4 of it, and some lie between.", "The hybrid's gaps of these glasses can miss those of real films by about 2 eV either way. Silica's is 9.9 eV against a measured 8.9 (Afanas'ev and Stesmans, 2000)."], "quench_ps": 14.7, "partly_crystallised": false, "density_g_cm3": 6.573, "optical_permittivity_zz": 3.699, "gap_ev": {"r2scan": 4.208, "hse06": 5.229, "dielectric_dependent_pbe0": 6.172, "dielectric_dependent_pbe0_with_vibrations": 5.802}, "cations": {"Al": {"anions_around": 4.333, "median_bond_angstrom": 1.804}, "Hf": {"anions_around": 6.238, "median_bond_angstrom": 2.119}}, "largest_force_left_ev_angstrom": 0.02, "structure_from_learned_potential": {"lattice_angstrom": [[11.109, 0.0, 0.0], [0.0, 11.109, 0.0], [0.0, 0.0, 11.109]], "sites_fractional": [["Al", 0.5968, 0.2913, 0.1618], ["O", 0.1353, 0.6689, 0.8743], ["Hf", 0.0115, 0.5539, 0.9412], ["O", 0.728, 0.0821, 0.6292], ["Hf", 0.0318, 0.3211, 0.3842], ["Al", 0.5627, 0.2504, 0.4264], ["Al", 0.4999, 0.1788, 0.917], ["O", 0.575, 0.7399, 0.982], ["O", 0.4843, 0.6517, 0.6576], ["N", 0.1874, 0.3137, 0.554], ["O", 0.5393, 0.3401, 0.301], ["Hf", 0.2787, 0.1288, 0.4204], ["Hf", 0.5269, 0.0692, 0.5892], ["O", 0.7414, 0.9396, 0.8006], ["O", 0.9849, 0.6071, 0.5622], ["O", 0.44, 0.3931, 0.6811], ["O", 0.3639, 0.9887, 0.5897], ["Hf", 0.2078, 0.2864, 0.0378], ["O", 0.1029, 0.6157, 0.1077], ["Al", 0.4855, 0.4853, 0.336], ["O", 0.2866, 0.8674, 0.1568], ["O", 0.0562, 0.2751, 0.7351], ["Al", 0.1497, 0.176, 0.6527], ["Al", 0.2176, 0.9226, 0.5709], ["O", 0.4102, 0.4628, 0.4711], ["O", 0.7693, 0.8641, 0.008], ["O", 0.5606, 0.3328, 0.8798], ["O", 0.3419, 0.2774, 0.9178], ["O", 0.4296, 0.5528, 0.2128], ["O", 0.2139, 0.0901, 0.7684], ["Hf", 0.8868, 0.8562, 0.2943], ["Hf", 0.9455, 0.2537, 0.8713], ["O", 0.4791, 0.123, 0.7535], ["O", 0.8856, 0.7012, 0.8835], ["O", 0.2383, 0.8345, 0.6955], ["Al", 0.8582, 0.5234, 0.5135], ["Al", 0.809, 0.2561, 0.5713], ["O", 0.8677, 0.7275, 0.1711], ["Hf", 0.1934, 0.7774, 0.0235], ["O", 0.0174, 0.9944, 0.2652], ["N", 0.6201, 0.0996, 0.4022], ["O", 0.9944, 0.1865, 0.0707], ["Hf", 0.8013, 0.9021, 0.6171], ["Al", 0.6977, 0.6462, 0.3321], ["O", 0.5933, 0.8934, 0.5448], ["O", 0.646, 0.6555, 0.1841], ["Al", 0.4188, 0.3946, 0.8384], ["Al", 0.3124, 0.8295, 0.3175], ["Hf", 0.4791, 0.7183, 0.1374], ["Hf", 0.135, 0.6553, 0.4519], ["O", 0.4683, 0.7826, 0.3149], ["Al", 0.0676, 0.0481, 0.1198], ["N", 0.8929, 0.178, 0.4206], ["O", 0.8177, 0.3243, 0.9788], ["Hf", 0.3891, 0.0349, 0.1398], ["Hf", 0.0647, 0.4427, 0.6437], ["Al", 0.6824, 0.4094, 0.9472], ["O", 0.2497, 0.6665, 0.3037], ["Al", 0.7656, 0.1256, 0.3251], ["O", 0.2445, 0.4068, 0.1515], ["O", 0.633, 0.4229, 0.0921], ["O", 0.1528, 0.2059, 0.3192], ["O", 0.3507, 0.5314, 0.8543], ["O", 0.8106, 0.2532, 0.7418], ["N", 0.9283, 0.3777, 0.5385], ["O", 0.9079, 0.9268, 0.4685], ["O", 0.9427, 0.4982, 0.7806], ["O", 0.88, 0.5388, 0.0637], ["N", 0.3754, 0.0071, 0.3231], ["O", 0.0877, 0.4997, 0.3622], ["O", 0.7291, 0.7432, 0.6805], ["O", 0.8257, 0.5586, 0.3618], ["O", 0.4317, 0.0224, 0.9513], ["O", 0.6487, 0.1077, 0.9184], ["Hf", 0.9641, 0.5733, 0.2303], ["O", 0.2179, 0.8255, 0.4491], ["O", 0.7259, 0.794, 0.3765], ["Hf", 0.5625, 0.5004, 0.5901], ["Hf", 0.6039, 0.9218, 0.9372], ["O", 0.6619, 0.3227, 0.5298], ["O", 0.5399, 0.9192, 0.1391], ["O", 0.5959, 0.566, 0.4194], ["Hf", 0.5913, 0.9263, 0.3331], ["O", 0.7439, 0.2257, 0.2002], ["O", 0.9476, 0.8842, 0.7126], ["O", 0.9018, 0.0816, 0.8698], ["O", 0.9493, 0.3781, 0.2279], ["O", 0.7599, 0.9824, 0.2538], ["O", 0.4912, 0.1894, 0.0978], ["O", 0.3234, 0.6575, 0.062], ["Al", 0.5718, 0.7829, 0.6629], ["Al", 0.7507, 0.1066, 0.793], ["O", 0.3067, 0.8258, 0.9004], ["O", 0.7429, 0.5302, 0.6263], ["Hf", 0.345, 0.9732, 0.7896], ["N", 0.1335, 0.0584, 0.5275], ["Al", 0.002, 0.0513, 0.4245], ["O", 0.7105, 0.5511, 0.8805], ["Al", 0.268, 0.5617, 0.1791], ["Al", 0.8038, 0.608, 0.7604], ["Hf", 0.2864, 0.6676, 0.7648], ["Al", 0.3471, 0.3476, 0.5586], ["N", 0.4233, 0.2114, 0.5026], ["O", 0.5143, 0.8755, 0.7775], ["O", 0.2038, 0.5809, 0.6245], ["O", 0.2183, 0.1077, 0.0954], ["Al", 0.8723, 0.2857, 0.1257], ["O", 0.0093, 0.7244, 0.3428], ["O", 0.0506, 0.9158, 0.0194], ["Hf", 0.909, 0.8949, 0.8864], ["Hf", 0.7497, 0.6796, 0.0296], ["O", 0.0761, 0.3797, 0.9518]]}, "structure_after_r2scan": {"lattice_angstrom": [[10.913, 0.1, 0.052], [0.1, 11.182, 0.153], [0.052, 0.153, 11.226]], "sites_fractional": [["Al", 0.5894, 0.2904, 0.1613], ["O", 0.1471, 0.6754, 0.8784], ["Hf", 0.0195, 0.5575, 0.9403], ["O", 0.7418, 0.0893, 0.6282], ["Hf", 0.0353, 0.3166, 0.386], ["Al", 0.5632, 0.25, 0.4254], ["Al", 0.5054, 0.1804, 0.9175], ["O", 0.5794, 0.7408, 0.984], ["O", 0.4839, 0.6501, 0.6593], ["N", 0.1796, 0.3105, 0.5481], ["O", 0.5355, 0.34, 0.3006], ["Hf", 0.2869, 0.1201, 0.4204], ["Hf", 0.5348, 0.0681, 0.5878], ["O", 0.7408, 0.9438, 0.799], ["O", 0.9802, 0.6025, 0.5588], ["O", 0.4286, 0.3927, 0.6784], ["O", 0.3703, 0.9881, 0.5833], ["Hf", 0.2097, 0.2893, 0.0399], ["O", 0.1063, 0.6122, 0.1093], ["Al", 0.4811, 0.484, 0.3347], ["O", 0.2703, 0.872, 0.1704], ["O", 0.054, 0.2721, 0.7347], ["Al", 0.1429, 0.1726, 0.6452], ["Al", 0.2253, 0.9154, 0.5761], ["O", 0.4034, 0.4609, 0.4688], ["O", 0.7725, 0.864, 0.0064], ["O", 0.5631, 0.3329, 0.8717], ["O", 0.3433, 0.2739, 0.9165], ["O", 0.4293, 0.5534, 0.2102], ["O", 0.2159, 0.0919, 0.7576], ["Hf", 0.8844, 0.8558, 0.2902], ["Hf", 0.943, 0.2543, 0.8735], ["O", 0.4913, 0.1195, 0.7514], ["O", 0.8932, 0.7012, 0.8874], ["O", 0.2597, 0.8305, 0.7045], ["Al", 0.8523, 0.5214, 0.5126], ["Al", 0.8067, 0.2507, 0.5731], ["O", 0.8705, 0.7278, 0.1696], ["Hf", 0.1857, 0.7869, 0.0302], ["O", 0.0169, 0.9952, 0.2667], ["N", 0.6237, 0.0986, 0.4058], ["O", 0.9885, 0.1891, 0.071], ["Hf", 0.8041, 0.9029, 0.6198], ["Al", 0.6922, 0.6483, 0.3317], ["O", 0.6061, 0.8933, 0.5647], ["O", 0.6511, 0.6462, 0.1827], ["Al", 0.4163, 0.3918, 0.8352], ["Al", 0.3098, 0.8189, 0.3196], ["Hf", 0.4847, 0.7174, 0.1379], ["Hf", 0.1324, 0.6496, 0.4484], ["O", 0.4704, 0.7813, 0.3126], ["Al", 0.0608, 0.05, 0.1204], ["N", 0.8962, 0.1767, 0.4205], ["O", 0.8166, 0.3306, 0.9798], ["Hf", 0.3797, 0.0297, 0.1326], ["Hf", 0.0581, 0.4361, 0.6411], ["Al", 0.6779, 0.412, 0.9452], ["O", 0.2489, 0.6635, 0.3018], ["Al", 0.7689, 0.1269, 0.3246], ["O", 0.2482, 0.4113, 0.1448], ["O", 0.6184, 0.4199, 0.085], ["O", 0.1627, 0.2053, 0.3188], ["O", 0.3518, 0.5291, 0.8583], ["O", 0.8073, 0.2573, 0.7454], ["N", 0.9224, 0.3746, 0.5378], ["O", 0.9032, 0.9222, 0.4652], ["O", 0.945, 0.5009, 0.7821], ["O", 0.8856, 0.5371, 0.0647], ["N", 0.3885, 0.0082, 0.317], ["O", 0.0878, 0.4965, 0.3632], ["O", 0.7364, 0.7414, 0.691], ["O", 0.8233, 0.561, 0.3626], ["O", 0.4393, 0.0303, 0.9502], ["O", 0.6559, 0.1095, 0.9226], ["Hf", 0.9638, 0.5707, 0.2304], ["O", 0.2243, 0.8161, 0.4578], ["O", 0.7182, 0.7964, 0.3654], ["Hf", 0.5577, 0.4961, 0.5864], ["Hf", 0.6062, 0.9236, 0.9381], ["O", 0.6568, 0.3226, 0.5302], ["O", 0.5396, 0.916, 0.1338], ["O", 0.5901, 0.5644, 0.4177], ["Hf", 0.5863, 0.9345, 0.3198], ["O", 0.742, 0.2313, 0.2025], ["O", 0.9537, 0.8842, 0.7139], ["O", 0.9061, 0.0819, 0.8668], ["O", 0.9509, 0.3773, 0.2294], ["O", 0.7594, 0.9894, 0.2478], ["O", 0.486, 0.1871, 0.1008], ["O", 0.3272, 0.672, 0.0595], ["Al", 0.575, 0.7786, 0.6759], ["Al", 0.7525, 0.1093, 0.7929], ["O", 0.2758, 0.8834, 0.9253], ["O", 0.7368, 0.5313, 0.6271], ["Hf", 0.349, 0.9797, 0.7924], ["N", 0.1337, 0.05, 0.5271], ["Al", 0.0018, 0.0446, 0.4241], ["O", 0.7119, 0.5536, 0.8825], ["Al", 0.268, 0.5659, 0.1716], ["Al", 0.8055, 0.6048, 0.7609], ["Hf", 0.2881, 0.6545, 0.7515], ["Al", 0.3411, 0.3437, 0.5556], ["N", 0.4223, 0.2102, 0.5024], ["O", 0.5104, 0.8649, 0.7899], ["O", 0.2018, 0.5728, 0.6241], ["O", 0.2121, 0.1091, 0.0933], ["Al", 0.8704, 0.293, 0.1265], ["O", 0.0088, 0.7242, 0.3419], ["O", 0.0371, 0.9197, 0.0291], ["Hf", 0.9116, 0.8976, 0.8861], ["Hf", 0.7556, 0.6797, 0.0284], ["O", 0.0797, 0.3796, 0.9473]]}, "run_times": ["r²SCAN and HSE06 on the channel's crystal in our DFT code (8 atoms): 15 s on 16 vCPUs (AMD EPYC).", "melt, quench and vibrations of the glass with PET-MAD, 6 runs (112 atoms): 1,191 to 1,265 s each on 4 vCPUs (Intel Xeon).", "r²SCAN relaxation of the glass in our DFT code, 6 runs (112 atoms): 150 to 450 s each on 16 vCPUs (AMD EPYC).", "levels of the glass in our DFT code, once with HSE06 and twice with dielectric-dependent PBE0, 6 runs (112 atoms): 351 to 1,227 s each on 16 vCPUs (AMD EPYC, Intel Xeon).", "melt and quench of the insulator on the channel with PET-MAD, 10 runs (227 atoms): 668 to 1,456 s each on 16 vCPUs (AMD EPYC, Intel Xeon).", "r²SCAN relaxation of the stack in our DFT code, 10 runs (227 atoms): 194 to 784 s each on 16 vCPUs (AMD EPYC, Intel Xeon)."]}